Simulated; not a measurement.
{"formula": "SrBr2", "space_group": "Pnma", "property": "Seebeck coefficient against doping and temperature", "of": {"carriers": "electrons"}, "method": {"name": "Boltzmann equation at a constant relaxation time, on HSE06's bands with spin–orbit coupling, as our own script fitted them to its levels and r²SCAN's", "program": "The DFT code and BoltzTraP2 26.3.1", "known_error": "In our only tests with gaps over 1 eV in r²SCAN, on three oxides and TiCoSb, whose gaps reach 2.2 eV, it fell short of all 14 measured coefficients, typically by a third. Our checks add no k-points between the lines that a note describes, so a value can occasionally be off by several times what they show, above all where many bands cross near an edge, as in a supercell."}, "notes": ["Each mass is that of one parabolic band with as many electrons and the same conductivity or Seebeck coefficient.", "The values without an axis are for grains of all orientations side by side.", "While one sign of carrier conducts, the coefficient depends on how the relaxation time changes with energy, and not on its length. The second set of values has scattering in proportion to the density of states, which in doped crystals missed measurements by more, nearly always falling short, and sometimes had the wrong sign.", "Doping only moves the Fermi level in the static crystal's bands, which is crude at 10²¹ per cm³. Phonon drag and polarons are left out, and whether the crystal can be so doped or so heated isn't calculated.", "The remaining notes are on the crystal's structure and ground state.", "A real form can lie above another if it is made at high pressure or temperature. DFT can also misrank two forms, as r²SCAN puts rutile above anatase, and hcp Co above bcc.", "The gap of a halide in r²SCAN+rVV10 is typically 25 to 35% too narrow, by our tests."], "caution": "Some of these results are doubtful; see the notes after them.", "values": {"net_doping_per_cm3": [1e+18, 1e+19, 1e+20, 1e+21], "seebeck_coefficient_microvolt_per_K": {"300 K": [-345, -163, -52, null], "600 K": [-446, -254, -90, null], "900 K": [-504, -310, -136, null]}, "seebeck_coefficient_with_scattering_by_density_of_states_microvolt_per_K": {"300 K": [-298, -120, -47, null], "600 K": [-398, -211, -67, null], "900 K": [-455, -262, -87, null]}, "seebeck_coefficient_by_axis_microvolt_per_K": {"a": {"300 K": [-346, -164, -53, null], "600 K": [-447, -255, -92, null], "900 K": [-504, -309, -133, null]}, "b": {"300 K": [-345, -164, -47, null], "600 K": [-443, -251, -81, null], "900 K": [-497, -301, -123, null]}, "c": {"300 K": [-345, -162, -55, null], "600 K": [-446, -255, -98, null], "900 K": [-512, -318, -151, null]}}, "conductivity_over_relaxation_time_1e18_per_ohm_m_s": {"300 K": [0.086, 0.84, 9.3, null], "600 K": [0.084, 0.84, 9.0, null], "900 K": [0.082, 0.82, 7.8, null]}, "conductivity_over_relaxation_time_by_axis_1e18_per_ohm_m_s": {"a": {"300 K": [0.084, 0.82, 9.3, null], "600 K": [0.083, 0.83, 9.1, null], "900 K": [0.082, 0.81, 7.8, null]}, "b": {"300 K": [0.088, 0.85, 9.3, null], "600 K": [0.086, 0.85, 8.7, null], "900 K": [0.081, 0.81, 7.3, null]}, "c": {"300 K": [0.086, 0.83, 9.2, null], "600 K": [0.084, 0.83, 9.2, null], "900 K": [0.083, 0.83, 8.2, null]}}, "fermi_level_above_the_conduction_band_bottom_eV": {"300 K": [-0.04, 0.04, 0.23, null], "600 K": [-0.13, 0.0, 0.22, null], "900 K": [-0.25, -0.06, 0.19, null]}, "conductivity_mass_in_electron_masses": {"300 K": [0.33, 0.34, 0.3, null], "600 K": [0.33, 0.34, 0.31, null], "900 K": [0.34, 0.35, 0.36, null]}, "seebeck_mass_in_electron_masses": {"300 K": [0.31, 0.32, 0.38, null], "600 K": [0.34, 0.35, 0.34, null], "900 K": [0.36, 0.37, 0.38, null]}, "highest_power_factor_over_relaxation_time_1e10_W_per_m_K2_s": {"300 K": 2.8, "600 K": 12, "900 K": 24}, "doping_at_that_power_factor_per_cm3": {"300 K": 7e+19, "600 K": 7e+20, "900 K": 9e+20}, "seebeck_coefficient_at_that_power_factor_microvolt_per_K": {"300 K": -70, "600 K": -65, "900 K": -88}, "with_a_coefficient_of_at_least_100_microvolt_per_K": {"highest_power_factor_over_relaxation_time_1e10_W_per_m_K2_s": {"300 K": 2.5, "600 K": 8.1, "900 K": null}, "doping_at_that_power_factor_per_cm3": {"300 K": 3e+19, "600 K": 6e+19, "900 K": null}, "seebeck_coefficient_at_that_power_factor_microvolt_per_K": {"300 K": -101, "600 K": -127, "900 K": null}}, "gap_of_these_bands_eV": 5.61}, "structure": {"cell": {"a": 11.279, "b": 4.675, "c": 7.753}, "sites": [["Sr", "4c", 0.1684, 0.25, 0.1377], ["Br", "4c", 0.3781, 0.25, 0.8833], ["Br", "4c", 0.3905, 0.25, 0.3817]], "relaxed_in": "r²SCAN+rVV10", "starting_structure": "a calculated one from the Materials Project"}, "ground_state": {"method": "r²SCAN+rVV10", "program": "dft", "energy_above_hull_meV_per_atom": 12, "magnetic_order": "none"}, "notes_on_the_results": {"notes": ["The bands are r²SCAN's, corrected by a fit to HSE06's own levels at 38 k-points. Near the edges the fit misses a point that is left out of it by about 8 meV, on average.", "The bands have a gap of 5.61 eV, against a gap of 5.13 eV in r²SCAN with spin–orbit coupling.", "Within 0.3 eV of their bottom, the conduction bands have minima at Γ (one valley).", "The sums count the calculated bands' states within 1.2 eV of the band edges, with BoltzTraP2's limit on the Fermi function's argument (fd._FD_XMAX) set to 60. For the second set, our script finds the mean squared velocity at each energy in bins of 0.005 meV, on up to eight randomly shifted k-meshes.", "BoltzTraP2 interpolated the bands from 212 k-points that symmetry leaves distinct, and misses further points near the edges by about 2 meV. The crystal's lattice planes lie up to 11.3 Å apart, so each k-point near a band edge was put on a line of 12 across the zone, at right angles to those planes. As a check, the sums were repeated with lines of half as many, and with a Fourier series that is smoother from one line to the next, each time with other random shifts. That changes the given tables of Seebeck coefficients and conductivities by 4% or less, with a coefficient's size taken as at least 86 μV/K and at most 500. Any that it changes by over 5%, or doesn't give, is null, as is an axis's coefficient wherever its conductivity is. So is any mass or power factor that rests on one, or itself changes by over 10%, or whose best doping isn't settled.", "A null Seebeck coefficient at one doping is where the Fermi level would lie over 0.5 eV beyond the gap, which wasn't calculated.", "The highest power factor is sought among the dopings of 10¹⁷ to 10²¹ per cm³ that give the coefficient the carriers' own sign, and leave the Fermi level within 0.5 eV of the gap. At 600 and 900 K it is still rising at one of those limits. At 300, 600 and 900 K its coefficient is under 100 μV/K in size, so the carriers' own conduction of heat would leave a poor thermoelectric.", "The remaining notes are on the crystal's structure and ground state.", "The crystal lies 12 meV per atom above another structure of this formula, a measured one (COD 1535424) in space group P4/n."]}, "run_times": {"this_property": ["r²SCAN single point, 2 runs (12 atoms): 7 s (30 k-points) and 11 s (96 k-points) on 4 vCPUs (AMD EPYC).", "r²SCAN single point with band energies (12 atoms, 30 k-points, bands at 62 k-points): 11 s on 16 vCPUs (AMD EPYC).", "r²SCAN single point with band energies (12 atoms, 30 k-points, bands at 10 k-points): 11 s on 4 vCPUs (AMD EPYC).", "r²SCAN+SOC single point with band energies, 5 runs (12 atoms, 30 k-points): from 8 s (bands at 8 k-points) to 25 s (bands at 26 k-points) on 16 vCPUs, summing to 74 s.", "Gaussian-process model of a hybrid's correction to the bands, 3 runs: 1 to 2 s each on 4 vCPUs (AMD EPYC), summing to 4 s.", "HSE06+SOC single point with band energies, 2 runs (12 atoms, 18 k-points, light settings): 1.7 min (bands at 12 k-points) and 4.4 min (bands at 18 k-points) on 16 vCPUs.", "r²SCAN+SOC single point with band energies, 2 runs (12 atoms, 30 k-points, bands at 69 k-points): 58 to 67 s each on 16 vCPUs (Intel Xeon).", "BoltzTraP2, band interpolation and Boltzmann transport, 3 runs (12 atoms, 18 bands): from 15 s (212 irreducible k-points) to 19 s (150 irreducible k-points) on 4 vCPUs (AMD EPYC), summing to 52 s.", "BoltzTraP2, band interpolation and search for valleys (12 atoms, 18 bands, 80 irreducible k-points): 3 s on 4 vCPUs (AMD EPYC).", "Together these used 2.7 vCPU-hours."]}}